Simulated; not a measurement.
{"material": "Ti₅Ge₃ on 3C-SiC(001)", "family": "contacts to silicon carbide", "design": {"semiconductor": "3C-SiC", "face": "(001)", "contact": "Ti5Ge3"}, "name": "Ti₅Ge₃ on 3C-SiC(001)", "semiconductor": "3C-SiC", "semiconductor_face": "(001)", "contact": "Ti5Ge3", "contact_structure": "Mn₅Si₃ type", "contact_space_group": "P6_3/mcm", "spin": "none, so any magnetic order is left out", "terminating_element": null, "segregated_element": null, "method": "Periodic cells of alternating semiconductor and contact, each with two interfaces and its own orientation of the contact, which takes the strain. The learned potential PET-MAD chose each cell's endings and arrangement. Our DFT code then relaxed all but the semiconductor's middle in r²SCAN (PAW, 480 eV). A barrier joins r²SCAN's Fermi level to the bulk's HSE06 band edges through the electrostatic potential in that middle, with spin–orbit coupling in the valence edge. It and the interface energy are means of the cell's two interfaces. The interface energy is against the bulk semiconductor and the strained contact, whose strain energy is the learned potential's, at the chemical potentials given, which are in the middle of any range that is left free, and against the pure element for any added atoms. That with no reservoir has each cell at the potentials that favour it least, of those that the two crystals allow. A relaxation has settled once its forces are under 0.12 eV/Å and the next step promises under 0.03 eV, or once they are under 0.35 eV/Å and two steps have gained under 0.03 eV.", "check_against_measurements": {"summary": "This method failed its comparison with measurements on such contacts. Against 8 published barriers of cleanly laid or reacted contacts on bare 6H-SiC, it was 0.39 eV off (root mean square), and 0.18 eV too high on average. Seven more, on oxygen-covered 3C-SiC, were 0.71 eV too low. Over all 15, the difference between two contacts was 0.51 eV off, which is worse than the 0.41 eV of predicting none, and had the right sign in only 12 of 23 pairs that differ by 0.2 eV or more. Most compounds, and interface energies, are unchecked. The calculated gaps are 0.11 to 0.14 eV under the measured ones in Hara's thesis (Kyoto University). So these values are this method's, and aren't known to be a real contact's.", "properties": {}}, "notes": ["with one cell, the barrier is that of the arrangement found, and another search could give a different one", "every interface is clean and at 0 K; the search lets the outer 3 to 4 Å of each crystal mix, which for a reactive metal can take up most or all of the contact, as that may be only 11 Å thick", "the search is short and can miss the lowest arrangement, and the barriers have no image lowering or band bending", "the k-mesh is shifted to leave out the zone's centre, so states at a band's very edge aren't sampled; a negative barrier means that the Fermi level lies in the band, and its size is rough", "VASP supplied the band edges' small steps from the k-mesh to the true extrema, and the spin–orbit shift"], "electron_barrier_eV": 0.59, "hole_barrier_eV": 1.63, "hse06_band_gap_eV": 2.22, "interface_energy_J_per_m2": 2.04, "interface_energy_with_no_reservoir_J_per_m2": 2.68, "values_are": "means over the cells", "cells_without_a_result": 0, "barrier_standard_error_eV": 0.27, "barrier_standard_error_is": "from the 0.27 eV by which such a contact's cells usually scatter", "chemical_potentials_against_the_elements_eV": {"Si": -0.36, "C": -0.36, "Ti": -0.61, "Ge": -1.01}, "cells": [{"contact_face": "(11-21)", "contact_strains_percent": [-4.1, -5.8], "area_angstrom2": 75.8, "formula": "C77Ge24Si82Ti47", "electron_barrier_eV": 0.59, "hole_barrier_eV": 1.63, "interface_energy_J_per_m2": 2.04, "k_mesh": [4, 4, 1], "largest_force_eV_per_angstrom": 0.181, "relaxation_settled": true, "thickest_mixed_layer_angstrom": 0.8, "contact_atoms": 71, "contact_atoms_over_3.6_angstrom_from_the_semiconductors": 43, "structure_from_the_learned_potential": {"lattice_angstrom": [[6.157, 6.157, 0.0], [-6.157, 6.157, 0.0], [0.638, -3.397, 36.91]], "species": ["Ti", "Ti", "Ti", "Ti", "Ti", "Ti", "Ti", "Ge", "Ge", "Ge", "Ti", "Ti", "Ge", "Ge", "Ge", "Ti", "Ti", "Ti", "Ti", "Ti", "Ti", "Ti", "Si", "Si", "Si", "Si", "Si", "Si", "Si", "Si", "Si", "C", "C", "C", "C", "C", "C", "C", "C", "Si", "Si", "Si", "Si", "Si", "Si", "Si", "Si", "C", "C", "C", "C", "C", "C", "C", "C", "Si", "Si", "Si", "Si", "Si", "Si", "Si", "Si", "C", "C", "C", "C", "C", "C", "C", "C", "Si", "Si", "Si", "Si", "Si", "Si", "Si", "Si", "C", "C", "C", "C", "C", "C", "C", "C", "Si", "Si", "Si", "Si", "Si", "Si", "Si", "Si", "C", "C", "C", "C", "C", "C", "C", "C", "Si", "Si", "Si", "Si", "Si", "Si", "Si", "Si", "C", "C", "C", "C", "C", "C", "C", "C", "Si", "Si", "Si", "Si", "Si", "Si", "Si", "Si", "C", "C", "C", "C", "C", "C", "C", "C", "Si", "Si", "Si", "Si", "Si", "Si", "Si", "Si", "C", "C", "C", "C", "C", "C", "C", "C", "Si", "Si", "Si", "Si", "Si", "Si", "Si", "Si", "C", "C", "C", "C", "C", "C", "C", "C", "Si", "Si", "Si", "Si", "Si", "Si", "Si", "Si", "C", "C", "C", "C", "Si", "Ti", "Ti", "Ti", "Ti", "Ti", "Ti", "C", "Ti", "Ti", "Ge", "Ge", "Ge", "Ti", "Ti", "Ge", "Ge", "Ge", "Ti", "Ti", "Ti", "Ti", "Ti", "Ti", "Ti", "Ti", "Ge", "Ge", "Ge", "Ti", "Ti", "Ge", "Ge", "Ge", "Ti", "Ti", "Ti", "Ti", "Ti", "Ti", "Ti", "Ti", "Ge", "Ge", "Ge", "Ti", "Ti", "Ge", "Ge", "Ge", "Ti"], "cartesian_positions_angstrom": [[0.043, 2.258, -15.674], [-3.216, 8.394, -15.615], [3.605, 7.003, -15.65], [-0.625, 6.952, -15.588], [-3.187, 5.521, -15.566], [0.02, 11.679, -15.566], [1.508, 9.106, -14.931], [-0.973, 9.263, -14.507], [-2.165, 3.138, -14.483], [1.5, 6.529, -14.165], [3.51, 4.934, -14.168], [-0.503, 4.962, -13.859], [1.475, 3.337, -13.8], [5.22, 6.859, -13.567], [-2.222, 6.765, -13.466], [-4.668, 7.018, -13.037], [-3.333, 4.437, -12.62], [-0.103, 10.688, -12.562], [0.063, 7.83, -12.534], [3.009, 7.698, -12.513], [-2.647, 8.99, -12.193], [-0.453, 2.892, -11.928], [3.288, 5.302, -11.782], [-1.762, 4.653, -10.462], [-4.587, 7.687, -10.445], [1.434, 4.626, -10.41], [1.462, 10.79, -10.378], [1.535, 7.7, -10.34], [4.344, 7.623, -10.327], [-1.336, 7.722, -10.325], [-1.208, 10.776, -10.218], [-1.53, 3.094, -9.34], [1.542, 3.079, -9.313], [-1.547, 6.15, -9.301], [-4.625, 6.187, -9.272], [1.509, 6.13, -9.249], [1.53, 9.252, -9.231], [-1.512, 9.234, -9.201], [4.627, 6.16, -9.187], [-0.005, 3.081, -8.211], [-3.085, 6.169, -8.196], [-3.081, 3.092, -8.196], [3.078, 3.083, -8.184], [-0.017, 6.139, -8.175], [3.057, 6.137, -8.158], [0.022, 0.035, -8.144], [0.027, 9.234, -8.123], [-3.07, 4.629, -7.096], [-3.081, 7.7, -7.093], [3.078, 7.702, -7.095], [-0.007, 4.605, -7.092], [0.003, 1.571, -7.08], [3.067, 4.606, -7.075], [-0.005, 7.68, -7.071], [0.008, 10.793, -7.063], [-1.542, 1.547, -5.996], [-1.541, 4.617, -5.996], [1.531, 4.612, -5.99], [1.541, 7.694, -5.991], [-4.615, 7.706, -5.991], [-1.544, 7.695, -5.99], [-4.607, 4.624, -5.989], [4.617, 4.621, -5.988], [-1.542, 3.081, -4.9], [-1.541, 6.155, -4.901], [-4.615, 6.164, -4.9], [1.539, 3.08, -4.896], [1.54, 6.155, -4.901], [1.541, 9.237, -4.902], [-1.54, 9.236, -4.901], [4.616, 6.163, -4.903], [0.0, 0.0, -3.81], [0.0, 3.079, -3.81], [-3.079, 3.079, -3.81], [-3.079, 6.157, -3.81], [3.079, 3.079, -3.81], [3.079, 6.157, -3.81], [0.0, 6.157, -3.81], [0.0, 9.236, -3.81], [0.0, 1.539, -2.721], [0.0, 4.618, -2.721], [-3.079, 4.618, -2.721], [-3.079, 7.696, -2.721], [3.079, 4.618, -2.721], [3.079, 7.696, -2.721], [0.0, 7.696, -2.721], [0.0, 10.775, -2.721], [1.539, 10.775, -1.633], [1.539, 1.539, -1.633], [4.618, 7.696, -1.633], [-1.539, 4.618, -1.633], [-1.539, 7.696, -1.633], [4.618, 4.618, -1.633], [1.539, 4.618, -1.633], [1.539, 7.696, -1.633], [-4.618, 6.157, -0.544], [1.539, 3.079, -0.544], [-1.539, 3.079, -0.544], [-1.539, 6.157, -0.544], [-1.539, 9.236, -0.544], [4.618, 6.157, -0.544], [1.539, 6.157, -0.544], [1.539, 9.236, -0.544], [-3.079, 3.079, 0.544], [-3.079, 6.157, 0.544], [0.0, 0.0, 0.544], [0.0, 3.079, 0.544], [0.0, 6.157, 0.544], [0.0, 9.236, 0.544], [3.079, 3.079, 0.544], [3.079, 6.157, 0.544], [-3.079, 4.618, 1.633], [-3.079, 7.696, 1.633], [0.0, 1.539, 1.633], [0.0, 4.618, 1.633], [0.0, 7.696, 1.633], [0.0, 10.775, 1.633], [3.079, 4.618, 1.633], [3.079, 7.696, 1.633], [4.618, 7.696, 2.721], [-1.539, 4.618, 2.721], [-4.618, 4.618, 2.721], [1.539, 1.539, 2.721], [1.539, 4.618, 2.721], [1.539, 7.696, 2.721], [-1.539, 7.696, 2.721], [4.618, 4.618, 2.721], [-1.539, 3.079, 3.81], [-1.539, 6.157, 3.81], [-4.618, 6.157, 3.81], [1.539, 3.079, 3.81], [1.539, 6.157, 3.81], [1.539, 9.236, 3.81], [-1.539, 9.236, 3.81], [4.618, 6.157, 3.81], [0.006, -0.002, 4.906], [0.008, 3.064, 4.901], [-3.084, 3.078, 4.897], [-3.086, 6.15, 4.896], [3.075, 3.073, 4.9], [3.077, 6.158, 4.892], [0.004, 6.163, 4.898], [0.002, 9.24, 4.91], [0.016, 4.61, 5.966], [3.081, 4.622, 5.978], [3.081, 7.696, 5.979], [-3.1, 7.679, 5.989], [-3.097, 4.617, 5.992], [0.0, 7.703, 5.999], [0.008, 10.787, 6.011], [0.015, 1.523, 6.014], [-1.529, 4.593, 7.027], [-1.569, 7.683, 7.066], [1.549, 4.622, 7.063], [4.609, 4.634, 7.078], [4.609, 7.681, 7.077], [1.559, 7.712, 7.083], [-4.604, 7.674, 7.127], [-4.62, 4.623, 7.127], [-1.528, 6.114, 8.1], [-1.575, 9.234, 8.106], [-1.523, 3.066, 8.112], [1.555, 6.17, 8.135], [1.541, 3.076, 8.181], [4.596, 6.171, 8.201], [1.563, 9.241, 8.21], [-4.638, 6.165, 8.314], [0.016, 6.121, 9.18], [-0.035, 9.232, 9.2], [-0.027, 3.057, 9.221], [-2.986, 5.791, 9.25], [3.079, 3.314, 9.269], [-2.986, 3.165, 9.315], [3.043, 6.144, 9.328], [6.048, 6.145, 9.422], [-0.113, 7.671, 10.197], [0.015, 4.633, 10.27], [-0.281, 10.671, 10.284], [-0.107, 1.567, 10.539], [-1.644, 7.1, 11.031], [-4.118, 7.461, 11.024], [-1.766, 9.576, 11.541], [3.699, 7.899, 11.559], [-2.476, 4.705, 11.639], [-0.018, 3.346, 11.732], [2.123, 5.254, 11.729], [2.232, 9.344, 11.875], [0.768, 10.819, 11.912], [0.823, 7.899, 12.034], [4.435, 5.619, 12.878], [-0.188, 5.644, 12.967], [2.158, 2.935, 13.095], [0.097, 1.247, 13.223], [-1.974, 7.492, 13.437], [-3.963, 5.977, 13.486], [-1.566, 3.08, 13.815], [-0.33, 9.308, 13.884], [2.159, 9.483, 14.217], [3.552, 6.907, 14.898], [0.642, 6.91, 15.013], [0.018, 11.612, 14.907], [-1.893, 5.414, 14.947], [3.568, 3.994, 14.99], [0.681, 3.968, 14.978], [-4.034, 7.611, 15.578], [-0.311, 1.603, 15.991], [-1.616, 7.756, 16.077], [-4.032, 4.998, 16.382], [-1.979, 3.439, 16.529], [0.08, 9.609, 16.541], [2.137, 8.08, 16.662], [4.552, 5.286, 17.006], [-0.292, 5.258, 17.035], [2.129, 5.486, 17.45], [-2.569, 9.05, 18.091], [0.65, 2.868, 18.08], [0.026, 7.589, 18.115], [4.257, 7.596, 18.124], [-2.569, 6.128, 18.141], [-5.501, 6.144, 18.145], [2.132, 9.723, 18.791], [-0.299, 9.911, 19.204], [-1.599, 3.754, 19.235], [2.131, 7.15, 19.59], [4.162, 5.589, 19.698], [0.096, 5.586, 19.714], [2.113, 4.019, 19.84], [-1.612, 7.424, 20.152], [-0.289, 1.248, 20.229], [-4.028, 7.567, 20.71]]}, "structure_relaxed_in_r2scan": {"lattice_angstrom": [[6.157, 6.157, 0.0], [-6.157, 6.157, 0.0], [0.645, -3.346, 36.935]], "species": ["Ti", "Ti", "Ti", "Ti", "Ti", "Ti", "Ti", "Ge", "Ge", "Ge", "Ti", "Ti", "Ge", "Ge", "Ge", "Ti", "Ti", "Ti", "Ti", "Ti", "Ti", "Ti", "Si", "Si", "Si", "Si", "Si", "Si", "Si", "Si", "Si", "C", "C", "C", "C", "C", "C", "C", "C", "Si", "Si", "Si", "Si", "Si", "Si", "Si", "Si", "C", "C", "C", "C", "C", "C", "C", "C", "Si", "Si", "Si", "Si", "Si", "Si", "Si", "Si", "C", "C", "C", "C", "C", "C", "C", "C", "Si", "Si", "Si", "Si", "Si", "Si", "Si", "Si", "C", "C", "C", "C", "C", "C", "C", "C", "Si", "Si", "Si", "Si", "Si", "Si", "Si", "Si", "C", "C", "C", "C", "C", "C", "C", "C", "Si", "Si", "Si", "Si", "Si", "Si", "Si", "Si", "C", "C", "C", "C", "C", "C", "C", "C", "Si", "Si", "Si", "Si", "Si", "Si", "Si", "Si", "C", "C", "C", "C", "C", "C", "C", "C", "Si", "Si", "Si", "Si", "Si", "Si", "Si", "Si", "C", "C", "C", "C", "C", "C", "C", "C", "Si", "Si", "Si", "Si", "Si", "Si", "Si", "Si", "C", "C", "C", "C", "C", "C", "C", "C", "Si", "Si", "Si", "Si", "Si", "Si", "Si", "Si", "C", "C", "C", "C", "Si", "Ti", "Ti", "Ti", "Ti", "Ti", "Ti", "C", "Ti", "Ti", "Ge", "Ge", "Ge", "Ti", "Ti", "Ge", "Ge", "Ge", "Ti", "Ti", "Ti", "Ti", "Ti", "Ti", "Ti", "Ti", "Ge", "Ge", "Ge", "Ti", "Ti", "Ge", "Ge", "Ge", "Ti", "Ti", "Ti", "Ti", "Ti", "Ti", "Ti", "Ti", "Ge", "Ge", "Ge", "Ti", "Ti", "Ge", "Ge", "Ge", "Ti"], "cartesian_positions_angstrom": [[0.045, 2.256, -15.736], [-3.192, 8.396, -15.644], [3.587, 6.996, -15.678], [-0.626, 6.946, -15.631], [-3.186, 5.483, -15.626], [0.007, 11.656, -15.645], [1.505, 9.124, -14.959], [-0.957, 9.281, -14.524], [-2.164, 3.124, -14.496], [1.496, 6.554, -14.182], [3.478, 4.912, -14.206], [-0.47, 4.925, -13.943], [1.471, 3.282, -13.844], [5.225, 6.834, -13.652], [-2.231, 6.717, -13.536], [-4.679, 6.96, -13.013], [-3.275, 4.444, -12.592], [-0.106, 10.694, -12.564], [0.019, 7.818, -12.539], [3.019, 7.68, -12.536], [-2.646, 8.881, -12.264], [-0.468, 2.854, -12.001], [3.229, 5.217, -11.799], [-1.748, 4.62, -10.434], [-4.536, 7.707, -10.431], [1.388, 4.61, -10.388], [1.473, 10.793, -10.379], [1.513, 7.707, -10.353], [4.313, 7.622, -10.342], [-1.38, 7.73, -10.326], [-1.238, 10.76, -10.229], [-1.531, 3.067, -9.32], [1.549, 3.079, -9.277], [-1.547, 6.145, -9.304], [-4.625, 6.189, -9.274], [1.502, 6.138, -9.249], [1.525, 9.252, -9.228], [-1.51, 9.233, -9.183], [4.628, 6.159, -9.201], [-0.003, 3.07, -8.19], [-3.086, 6.167, -8.192], [-3.091, 3.086, -8.186], [3.083, 3.084, -8.161], [-0.018, 6.14, -8.172], [3.054, 6.13, -8.162], [0.017, 0.038, -8.148], [0.027, 9.235, -8.114], [-3.071, 4.624, -7.093], [-3.078, 7.695, -7.084], [3.078, 7.696, -7.094], [-0.009, 4.605, -7.086], [0.003, 1.56, -7.067], [3.071, 4.611, -7.064], [-0.004, 7.679, -7.066], [0.01, 10.795, -7.063], [-1.543, 1.543, -5.991], [-1.541, 4.616, -5.993], [1.531, 4.614, -5.988], [1.541, 7.692, -5.989], [-4.614, 7.702, -5.986], [-1.542, 7.693, -5.986], [-4.609, 4.623, -5.987], [4.62, 4.623, -5.984], [-1.543, 3.08, -4.9], [-1.54, 6.154, -4.899], [-4.614, 6.161, -4.898], [1.54, 3.079, -4.895], [1.54, 6.154, -4.899], [1.541, 9.236, -4.902], [-1.539, 9.236, -4.9], [4.616, 6.162, -4.899], [0.0, 0.0, -3.81], [0.0, 3.079, -3.81], [-3.079, 3.079, -3.81], [-3.079, 6.157, -3.81], [3.079, 3.079, -3.81], [3.079, 6.157, -3.81], [0.0, 6.157, -3.81], [0.0, 9.236, -3.81], [0.0, 1.539, -2.721], [0.0, 4.618, -2.721], [-3.079, 4.618, -2.721], [-3.079, 7.696, -2.721], [3.079, 4.618, -2.721], [3.079, 7.696, -2.721], [0.0, 7.696, -2.721], [0.0, 10.775, -2.721], [1.539, 10.775, -1.633], [1.539, 1.539, -1.633], [4.618, 7.696, -1.633], [-1.539, 4.618, -1.633], [-1.539, 7.696, -1.633], [4.618, 4.618, -1.633], [1.539, 4.618, -1.633], [1.539, 7.696, -1.633], [-4.618, 6.157, -0.544], [1.539, 3.079, -0.544], [-1.539, 3.079, -0.544], [-1.539, 6.157, -0.544], [-1.539, 9.236, -0.544], [4.618, 6.157, -0.544], [1.539, 6.157, -0.544], [1.539, 9.236, -0.544], [-3.079, 3.079, 0.544], [-3.079, 6.157, 0.544], [0.0, 0.0, 0.544], [0.0, 3.079, 0.544], [0.0, 6.157, 0.544], [0.0, 9.236, 0.544], [3.079, 3.079, 0.544], [3.079, 6.157, 0.544], [-3.079, 4.618, 1.633], [-3.079, 7.696, 1.633], [0.0, 1.539, 1.633], [0.0, 4.618, 1.633], [0.0, 7.696, 1.633], [0.0, 10.775, 1.633], [3.079, 4.618, 1.633], [3.079, 7.696, 1.633], [4.618, 7.696, 2.721], [-1.539, 4.618, 2.721], [-4.618, 4.618, 2.721], [1.539, 1.539, 2.721], [1.539, 4.618, 2.721], [1.539, 7.696, 2.721], [-1.539, 7.696, 2.721], [4.618, 4.618, 2.721], [-1.539, 3.079, 3.81], [-1.539, 6.157, 3.81], [-4.618, 6.157, 3.81], [1.539, 3.079, 3.81], [1.539, 6.157, 3.81], [1.539, 9.236, 3.81], [-1.539, 9.236, 3.81], [4.618, 6.157, 3.81], [0.005, -0.002, 4.904], [0.008, 3.065, 4.9], [-3.084, 3.075, 4.898], [-3.086, 6.148, 4.895], [3.076, 3.071, 4.9], [3.077, 6.159, 4.895], [0.008, 6.159, 4.896], [0.001, 9.237, 4.907], [0.022, 4.609, 5.969], [3.085, 4.618, 5.98], [3.082, 7.696, 5.984], [-3.099, 7.676, 5.982], [-3.095, 4.612, 5.989], [0.006, 7.697, 5.992], [0.004, 10.783, 6.006], [0.012, 1.523, 6.007], [-1.526, 4.588, 7.024], [-1.562, 7.669, 7.048], [1.56, 4.618, 7.065], [4.609, 4.63, 7.081], [4.615, 7.685, 7.079], [1.557, 7.707, 7.085], [-4.606, 7.668, 7.116], [-4.623, 4.612, 7.116], [-1.537, 6.105, 8.094], [-1.56, 9.214, 8.092], [-1.51, 3.069, 8.116], [1.572, 6.154, 8.138], [1.553, 3.064, 8.188], [4.592, 6.176, 8.208], [1.567, 9.24, 8.21], [-4.648, 6.154, 8.284], [0.021, 6.097, 9.165], [-0.035, 9.218, 9.202], [-0.018, 3.075, 9.235], [-3.014, 5.809, 9.245], [3.109, 3.194, 9.246], [-2.982, 3.14, 9.309], [3.051, 6.252, 9.339], [6.055, 6.147, 9.408], [-0.084, 7.631, 10.151], [0.009, 4.65, 10.286], [-0.343, 10.662, 10.289], [-0.069, 1.584, 10.551], [-1.672, 7.254, 10.954], [-4.159, 7.372, 11.123], [-1.914, 9.799, 11.5], [3.643, 7.958, 11.59], [-2.464, 4.728, 11.599], [-0.059, 3.356, 11.744], [2.05, 5.336, 11.741], [2.206, 9.411, 11.927], [0.764, 10.886, 11.881], [0.77, 7.975, 11.99], [4.384, 5.705, 12.937], [-0.203, 5.686, 12.984], [2.147, 3.005, 13.111], [0.114, 1.296, 13.239], [-1.988, 7.536, 13.359], [-3.96, 5.984, 13.479], [-1.574, 3.108, 13.847], [-0.36, 9.358, 13.85], [2.143, 9.516, 14.202], [3.555, 6.97, 14.945], [0.643, 6.974, 15.002], [0.027, 11.647, 14.895], [-1.912, 5.447, 14.935], [3.572, 4.02, 14.996], [0.672, 4.003, 14.986], [-4.036, 7.619, 15.572], [-0.301, 1.643, 16.015], [-1.622, 7.795, 16.063], [-4.037, 5.028, 16.384], [-1.983, 3.47, 16.535], [0.068, 9.647, 16.526], [2.126, 8.121, 16.669], [4.549, 5.328, 16.997], [-0.299, 5.297, 17.019], [2.123, 5.539, 17.444], [-2.575, 9.102, 18.07], [0.652, 2.925, 18.076], [0.019, 7.627, 18.112], [4.248, 7.636, 18.128], [-2.58, 6.165, 18.138], [-5.496, 6.181, 18.137], [2.127, 9.75, 18.791], [-0.304, 9.954, 19.197], [-1.603, 3.8, 19.232], [2.128, 7.184, 19.575], [4.166, 5.633, 19.7], [0.084, 5.634, 19.716], [2.112, 4.062, 19.832], [-1.632, 7.466, 20.129], [-0.276, 1.284, 20.209], [-4.031, 7.619, 20.736]]}}], "notes_on_the_results": {"notes": ["the search could add or remove atoms at the chemical potentials given, as if from a reservoir, and the interface energy includes what that gained; had the two crystals been their only source, with pure elements left over, the same cells would give 2.68 J/m², or less if those elements reacted in turn"]}, "run_times": ["structure search with the learned potential PET-MAD (230 atoms): 1,130 s on 16 vCPUs (AMD EPYC).", "r²SCAN relaxation in our DFT code (230 atoms): 392 s on 16 vCPUs (AMD EPYC).", "r²SCAN single point in our DFT code (230 atoms): 2,413 s on 16 vCPUs (AMD EPYC)."]}